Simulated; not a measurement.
{"formula": "Ti4NiSb2", "space_group": "I4/mcm", "property": "Mössbauer parameters", "of": {"nucleus": "121Sb"}, "method": {"name": "r²SCAN", "program": "dft", "known_error": "In our tests its isomer shifts missed 16 measured ones by 0.5 mm/s on average, and its quadrupole couplings missed 83 measured ones of various elements, three of them Sb's, by 10% in the median."}, "notes": ["The parameters are for atoms at rest. Velocities are for the γ ray of 37.13 keV. The coupling is eQVzz, for the ground level's tabulated quadrupole moment Q of −543 mb (Stone, IAEA, INDC(NDS)-0833, 2021).", "The hyperfine field rests on the calculated magnetic order, leaves out its orbital and dipolar parts, and isn't given as a value. At Sb in Pd₂MnSb it was 15% too large (Phys. Rev. C 13, OSTI 7362589).", "The isomer shift is against InSb, from the density at the nucleus by a straight line that is fitted to the measured shifts of 16 sites. In our tests that line put InSb itself at +0.47 mm/s, and not at zero. How well it ranks similar crystals hasn't been tested.", "Spin–orbit coupling is left out, which can move the gradients at and beside Sb. In our tests it moved some heavy elements' by next to nothing, and Bi's in Bi₂Se₃ by over half.", "The gradients are those of the magnetic state, whose order, uneven filling of the orbitals or slight distortion can give a site a gradient or an asymmetry that the structure's symmetry forbids.", "The remaining notes are on the crystal's structure and ground state.", "r²SCAN can give a metal moments that are too large, or that the real one lacks, and can choose the wrong order."], "values": {"sites": {"Sb": {"isomer_shift_mm_per_s": 1.22, "quadrupole_coupling_mm_per_s": 1.67, "Vzz_1e21_V_per_m2": -3.81, "asymmetry": 0.43, "Vzz_axis": "at right angles to c (towards a neighbouring Ti)", "contact_hyperfine_field_T": null}}}, "structure": {"cell": {"a": 10.405, "c": 4.787}, "sites": [["Ti", "16k", 0.0797, 0.2036, 0], ["Ni", "4a", 0, 0, 0.25], ["Sb", "8h", 0.1456, 0.6456, 0]], "relaxed_in": "r²SCAN", "starting_structure": "a calculated one, made by putting other elements into a structure from the Materials Project or the Crystallography Open Database and relaxing it with the learned potential PET-OMat"}, "ground_state": {"method": "r²SCAN", "program": "dft", "energy_above_hull_meV_per_atom": 41, "magnetic_order": "antiferromagnetic"}, "notes_on_the_results": {"notes": ["At Sb the calculation gives a contact hyperfine field of size 12.2 T.", "By Löwdin's projections, Sb's valence shell holds 1.62 s and 3.90 p electrons, of which the p orbital along the axis of Vzz holds 1.30 electrons, and the two across it 1.30 each on average. These counts move charge from anions to cations, so they compare only between sites with like neighbours, and to about 0.03 electron. In our tests an imbalance of under 0.2 electron followed the gradient poorly. In a few test crystals an s electron was worth about −19 mm/s of shift, and a p electron +1."]}, "run_times": {"this_property": ["r²SCAN single point with electric field gradients, 2 runs (28 atoms, spin-polarised): 45 s (108 k-points) and 69 s (192 k-points) on 16 vCPUs (AMD EPYC).", "r²SCAN single point (28 atoms, 160 k-points, spin-polarised): 76 s on 16 vCPUs (AMD EPYC).", "Together these used 51 vCPU-minutes."]}}